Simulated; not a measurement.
{"formula": "CaSnSeS", "space_group": "Pmm2", "property": "spontaneous polarisation and its reversal", "method": {"name": "r²SCAN+rVV10, with a search for a non-polar structure from which the Berry phase could be followed, at 0 K", "program": "The DFT code, with our own scripts for that search", "known_error": "The error of these figures isn't known, since our tests against measurement counted no such run."}, "notes": ["References were sought only in the crystal's primitive cell. An antipolar order that needs a larger cell wasn't tried, and could lie far lower, even below the crystal.", "The values leave out spin–orbit coupling.", "The remaining notes are on the crystal's structure and ground state.", "With spin–orbit coupling a gap in r²SCAN+rVV10 is usually too narrow, so it needn't be nearer the real one than the gap without."], "caution": "The crystal's structure or ground state is in some doubt; see the notes after the results.", "structure": {"cell": {"a": 4.124, "b": 5.866, "c": 4.182}, "sites": [["Ca", "1a", 0, 0, 0], ["Sn", "1d", 0.5, 0.5, 0.4677], ["Se", "1c", 0.5, 0, 0.497], ["S", "1b", 0, 0.5, 0.033]], "relaxed_in": "r²SCAN+rVV10", "starting_structure": "a calculated one from the Alexandria database"}, "values": {"spontaneous_polarisation_μC_per_cm2": null, "switching_barrier_upper_bound_meV_per_atom": null, "polar_well_depth_upper_bound_meV_per_atom": null, "ideal_switching_field_upper_bound_MV_per_cm": null}, "ground_state": {"method": "r²SCAN+rVV10", "program": "dft", "energy_above_hull_meV_per_atom": 82, "magnetic_order": "none"}, "notes_on_the_results": {"notes": ["This run failed a check, so its figures are only in these notes, as calculated, and aren't given as values. In r²SCAN+rVV10 the crystal's own gap is only 0.10 eV, under our limit of 0.15 eV, below which a Berry phase may not be converged.", "No polarisation or barrier is given. The reference is a non-polar structure halfway to the reversed crystal, but it has no gap, or nearly none, in r²SCAN+rVV10 (whose gaps are usually too narrow). Each atom is taken straight to a nearby place of its kind in the reversed copy, so routes on which a group turns far, and most on which layers slide, aren't tried.", "Relaxed with its symmetry held, the reference has space group P4/mmm, and came out 3.1 meV per atom above the crystal.", "With its own axes and origin, it has a = 4.133 Å and c = 5.858 Å, with Ca at 1a (0, 0, 0), Sn at 1d (0.5, 0.5, 0.5), Se at 1c (0.5, 0.5, 0) and S at 1b (0, 0, 0.5).", "The remaining notes are on the crystal's structure and ground state.", "In r²SCAN+rVV10, a gap as narrow as this crystal's is often half the real one, or less."]}, "run_times": {"this_property": ["r²SCAN+rVV10 relaxation (4 atoms, 200 k-points, 5 steps): 13 s on 4 vCPUs (AMD EPYC).", "r²SCAN+rVV10 single point (4 atoms, 392 k-points): 8 s on 4 vCPUs (AMD EPYC).", "r²SCAN+rVV10 single point with band energies, 4 runs (4 atoms, 216 k-points): from 5 s (bands at 29 k-points) to 12 s (bands at 140 k-points) on 4 vCPUs (AMD EPYC), summing to 29 s.", "r²SCAN+rVV10 single point with band energies (4 atoms, 216 k-points, bands at 659 k-points): 11 s on 16 vCPUs (AMD EPYC).", "Together these used 6.3 vCPU-minutes."]}}